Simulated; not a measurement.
{"formula": "La2O3", "space_group": "Ia-3", "property": "large polarons", "method": {"name": "r²SCAN, by Fröhlich's model and Feynman's solution of it, from the band masses, the Born charges and the vibrations at Γ", "program": "dft", "known_error": "In our tests on six simple semiconductors and halides, the electrons' coupling lay within 20% of the value that follows from measurements in five (listed by Devreese, arXiv:cond-mat/0004497) and was half of it in CuCl (whose measured phonon we took from memory), and holes, edges of d or f bands and compounds of Pb, Bi or Po weren't tested."}, "notes": ["Masses are in electron masses, at the polar phonons' energy from each band edge, and α is the Fröhlich coupling. The model leaves out short-range forces, which can trap a carrier whatever its α.", "The remaining notes are on the crystal's structure and ground state.", "The gap in r²SCAN is typically 20 to 30% too narrow, by our tests."], "structure": {"cell": {"a": 11.38}, "sites": [["La", "8a", 0, 0, 0], ["La", "24d", 0.2789, 0, 0.25], ["O", "48e", 0.102, 0.1392, 0.6285]], "relaxed_in": "r²SCAN", "starting_structure": "a calculated one from the Materials Project"}, "values": {"electron_frohlich_coupling": 2.36, "electron_polaron_binding_meV": 156, "electron_polaron_mass_m_e": 1.2, "hole_frohlich_coupling": 4.23, "hole_polaron_binding_meV": 288, "hole_polaron_mass_m_e": 8.3, "mean_longitudinal_polar_phonon_meV": 64}, "ground_state": {"method": "r²SCAN", "program": "dft", "energy_above_hull_meV_per_atom": 0, "magnetic_order": "none"}, "notes_on_the_results": {"notes": ["ε∞ is 3.99 and ε₀ is 17.3, and 1/ε∞ − 1/ε₀, as a mean over directions, is 0.193. The longitudinal polar modes that screen most lie at about 63 meV.", "Electrons, at Γ: the conductivity mass is 0.73, and α uses ⟨√m⟩² = 0.70. Summed over the polar modes, α is 2.36, and with a mean phonon of 64 meV the length √(ħ/2mω) is 9.2 Å. The polaron is bound by 156 meV, and its mass is 1.2.", "Holes, at H: the conductivity mass is 3.0, and α uses ⟨√m⟩² = 2.3. Summed over the polar modes, α is 4.23, and with a mean phonon of 64 meV the length √(ħ/2mω) is 5.1 Å. The polaron is bound by 288 meV, and its mass is 8.3. So heavy a carrier, with so short a length, may really be a small polaron, which this model doesn't describe.", "Each band within 0.12 eV of an edge is calculated out to 0.4 Å⁻¹ from it, and interpolated smoothly between the calculated directions. The conductivity mass is from the carriers' mean squared speed in those bands, by Boltzmann's weights. Their kT is set to two fifths of the phonons' energy, so that a parabolic band's current would be carried at that energy.", "For the coupling and the range of masses, a band is taken as a parabola in each direction, which understates α and the polaron's mass where it flattens further out. Where it doesn't reach the phonons' energy, the parabola is fitted where it comes nearest to that, and is rough. In the coupling, a split-off band counts by its Boltzmann factor at 300 K, or is left out if it's over 0.04 eV away and flat in some direction. A polaron's mass is the conductivity mass times the factor that Feynman's whole solution gives for the ellipsoid that best fits its band."]}, "run_times": {"this_property": ["r²SCAN DFPT Γ-point phonons, permittivity and Born charges with their ground state (40 atoms, 3×3×3 k-mesh): 8.0 min on 16 vCPUs (AMD EPYC).", "r²SCAN single point with band energies, 2 runs (40 atoms, 3×3×3 k-mesh, bands at 56 k-points): 22 to 67 s each on 16 vCPUs (AMD EPYC).", "Together these used 2.5 vCPU-hours."]}}